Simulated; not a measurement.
{"formula": "CsK2Na3Br6", "space_group": "C2/m", "property": "electric field gradients and quadrupole couplings", "method": {"name": "r²SCAN+rVV10", "program": "dft", "known_error": "In our tests on 74 crystals, 83 quadrupole couplings of various elements lay typically 10% from the measured ones, and within 25% four times in five, though small ones can be far off."}, "notes": ["The gradients are for atoms at rest. Vzz is the tensor's principal value of largest size. A coupling is the size of eQVzz/h, for the isotope's tabulated quadrupole moment Q (Stone, IAEA, INDC(NDS)-0833, 2021). A site's number counts its element's sites in the structure's order.", "The remaining notes are on the crystal's structure and ground state.", "The gap of a halide in r²SCAN+rVV10 is typically 25 to 35% too narrow, by our tests."], "caution": "Some of these results are doubtful; see the notes after them.", "values": {"sites": {"Cs": {"Vzz_1e21_V_per_m2": -6.88, "asymmetry": 0.62, "isotope": "133Cs", "quadrupole_coupling_size_MHz": 0.571, "highest_NQR_line_MHz": 0.117}, "K": {"Vzz_1e21_V_per_m2": -1.08, "asymmetry": 0.31, "isotope": "39K", "quadrupole_coupling_size_MHz": 1.58, "highest_NQR_line_MHz": 0.803}, "Na1": {"Vzz_1e21_V_per_m2": 0.43, "asymmetry": 0.96, "isotope": "23Na", "quadrupole_coupling_size_MHz": 1.08, "highest_NQR_line_MHz": 0.618}, "Na2": {"Vzz_1e21_V_per_m2": -0.32, "asymmetry": 0.54, "isotope": "23Na", "quadrupole_coupling_size_MHz": 0.8, "highest_NQR_line_MHz": 0.419}, "Br1": {"Vzz_1e21_V_per_m2": 1.0, "asymmetry": 0.47, "Vzz_axis": "at 48° to its shortest bond (to Na)", "isotope": "79Br", "quadrupole_coupling_size_MHz": 7.48, "highest_NQR_line_MHz": 3.88}, "Br2": {"Vzz_1e21_V_per_m2": -2.26, "asymmetry": 0.5, "Vzz_axis": "along a", "isotope": "79Br", "quadrupole_coupling_size_MHz": 16.9, "highest_NQR_line_MHz": 8.8}, "Br3": {"Vzz_1e21_V_per_m2": 2.96, "asymmetry": 0.97, "Vzz_axis": "towards a neighbouring Na", "isotope": "79Br", "quadrupole_coupling_size_MHz": 22.1, "highest_NQR_line_MHz": 12.7}}}, "structure": {"cell": {"a": 19.7, "b": 4.42, "c": 9.118, "beta": 104.96}, "sites": [["Cs", "2a", 0, 0, 0], ["K", "4i", 0.3326, 0, 0.6652], ["Na", "2c", 0, 0, 0.5], ["Na", "4i", 0.3333, 0, 0.1728], ["Br", "4i", 0.1619, 0, 0.5949], ["Br", "4i", 0.1794, 0, 0.0732], ["Br", "4i", 0.493, 0, 0.2853]], "relaxed_in": "r²SCAN+rVV10", "starting_structure": "a calculated one from the Alexandria database"}, "ground_state": {"method": "r²SCAN+rVV10", "program": "dft", "energy_above_hull_meV_per_atom": 43, "magnetic_order": "none"}, "notes_on_the_results": {"notes": ["By Löwdin's projections, Br1's p orbital along the axis of Vzz holds 1.92 electrons, and the two across it 1.92 each on average; Br2's p orbital along the axis of Vzz holds 1.88 electrons, and the two across it 1.91 each on average; Br3's p orbital along the axis of Vzz holds 1.89 electrons, and the two across it 1.86 each on average. These counts move charge from anions to cations, so they compare only between sites with like neighbours, and to about 0.03 electron. In our tests an imbalance of under 0.2 electron followed the gradient poorly.", "Where the asymmetry is near 1, Vzz's sign and axis say little."]}, "run_times": {"this_property": ["r²SCAN+rVV10 single point with electric field gradients (12 atoms, 108 k-points): 5 s on 16 vCPUs (AMD EPYC).", "r²SCAN+rVV10 single point (12 atoms, 108 k-points): 16 s on 16 vCPUs (Intel Xeon).", "Together these used 5.6 vCPU-minutes."]}}